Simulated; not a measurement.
{"material": "amorphous SiO₂/largely crystalline HfO₂ with an oxide layer of 50% Ge and 50% Nb", "family": "dipole layers between amorphous silica and largely crystalline hafnia", "design": {"dopant": "Nb", "codopant": "Ge", "share": 50}, "added_cations_1e14_per_cm2": {"Ge": 3.63, "Nb": 3.63}, "method": "Learned potentials made this structure. NEP89 quenched the two films, and PET-MAD relaxed them, and then, with every mass set to 25 u, melted the middle of the stack at 5000 K, held it at 3200 K for 4.5 ps, cooled it to 1400 K in 9 ps and then to 100 K, and relaxed it. r²SCAN at 500 eV (PAW, Γ point, dipole correction) then relaxed it for up to 12 steps, towards 0.12 eV/Å. Atoms tagged 0 stayed where the potentials put them, and those tagged 2 moved as one body. The undoped stacks' and crystalline oxides' values were calculated beforehand in the DFT code, with the same PAW files. A threshold shift is the vacuum step of a blank, which is the same stack with a layer of HfO₂, less this stack's.", "check_against_measurements": "This method missed its check: for six elements, differences between mean shifts were 0.32 V off, where 0.25 was allowed and predicting no change gives 0.44. That supports a large change's direction, and not its size. The other quantities are unchecked. No measured shift was compared for Ge. No measured shift was compared for Nb.", "limits": "There is no silicon channel, gate metal or fixed charge, and the layer was put at the interface by hand. The potentials have no explicit long-range electrostatics. PET-MAD's energies favour large dipoles more than r²SCAN's do, so it probably exaggerates differences between layers. The slab's free faces can set its gap. The melt's height is fixed by an assumed volume for each oxide, which the added thickness mostly repeats.", "note": "This is one small glass. Its step scatters from glass to glass by 0.6 to 1.2 V, depending on the layer, so only the mean of many is a prediction. A state's shares are as the DFT code divides it among the atoms, and another division would give other shares.", "zero_of_the_shifts": "The blank only adds HfO₂ to HfO₂, which should shift nothing, yet its vacuum step lies 0.26 ± 0.05 V from that of the stack with no layer, for an unknown cause. So the zero of these shifts is unsure by about that much, and those from the blank were mostly more negative than the measured ones. This layer's mean shift is negative from the blank and positive from the stack with no layer, so the calculation doesn't show which way it moves a threshold.", "threshold_shift_of_all_cells_V": {"mean": -0.135, "standard_error": 0.064, "cells": 125, "mean_from_the_stack_with_no_layer": 0.124}, "r2SCAN": {"vacuum_step_hafnia_less_silica_eV": -2.62, "slab_gap_eV": 2.453, "highest_filled_state_shares": {"Si": 0.03, "O": 0.95, "Hf": 0.0, "Nb": 0.01, "Ge": 0.01}, "lowest_empty_state_shares": {"Si": 0.01, "O": 0.31, "Hf": 0.05, "Nb": 0.63, "Ge": 0.0}, "threshold_shift_V": 0.598, "largest_force_left_eV_per_angstrom": 0.088, "dopants": {"Ge": {"effective_coordination_number": 3.96, "oxygen_bond_angstrom": 1.746, "share_of_its_oxygens_on_Si": 0.4, "share_of_its_oxygens_on_Hf": 0.33}, "Nb": {"effective_coordination_number": 4.99, "oxygen_bond_angstrom": 1.94, "share_of_its_oxygens_on_Si": 0.48, "share_of_its_oxygens_on_Hf": 0.43}}, "Si_O_Si_bridges": 39, "oxygens_on_one_Si": 18, "O_O_bonds": 0}, "structure_from_the_learned_potentials": {"cell_angstrom": [10.5, 10.5, 30.0], "elements": "Si O Si O Si O Si Si O O O Si O Si O O O Si O O O O Si O Si O O O O Si O O O O O O Si Si Si Si Si O O O O O Si O O O O O O O O O Si O O O Si Si O O O Si O Si O O Si Si O O Hf Hf O O Hf O Hf O O O O Hf Hf O Hf O Hf O O Hf O O O O O Hf O Hf O O O O Hf O O O O Hf O O Hf O O Hf Hf O O Hf O Hf Hf O Hf O O O Hf O O O Hf O O O O O O Hf Hf O Nb O O O Ge Nb O O O O O O O Nb O O Nb Ge O O Ge Ge O O O O", "tags": "01010000111111011111110110011001001011101000011110000010000101001101001012122112212112211222111221112121111122121111221112221212122122122212122211111111111111111111111111", "positions_angstrom": [[3.743, 9.258, 7.55], [4.939, 4.396, 10.716], [0.996, 9.025, 6.709], [8.978, 4.176, 12.928], [5.669, 6.847, 7.716], [3.729, 0.395, 7.764], [1.188, 6.043, 6.389], [9.689, 3.949, 6.158], [3.404, 3.242, 14.1], [3.824, 10.046, 12.373], [6.744, 3.252, 12.101], [8.745, 1.213, 9.642], [2.349, 7.236, 14.182], [1.545, 4.658, 11.085], [6.398, 7.084, 9.141], [5.649, 0.801, 13.826], [1.217, 3.663, 12.359], [6.037, 4.68, 11.845], [0.166, 4.683, 10.248], [9.085, 10.436, 10.582], [5.248, 5.07, 13.236], [8.921, 5.46, 15.482], [3.985, 4.706, 6.511], [1.524, 9.366, 19.429], [9.75, 4.901, 14.152], [5.349, 4.508, 5.585], [6.988, 3.467, 7.418], [8.82, 2.488, 10.688], [3.882, 1.912, 11.192], [10.188, 5.199, 8.823], [9.614, 4.097, 7.785], [1.406, 8.318, 10.929], [8.946, 6.193, 9.108], [3.477, 3.138, 6.749], [1.94, 6.042, 11.748], [4.702, 2.614, 8.831], [4.578, 4.344, 14.536], [8.669, 9.172, 11.534], [4.03, 3.184, 10.188], [4.295, 1.884, 7.446], [8.308, 2.887, 12.193], [2.595, 9.152, 6.401], [4.532, 5.652, 7.761], [8.241, 4.316, 5.452], [0.747, 9.041, 8.319], [2.566, 3.877, 10.079], [4.475, 10.167, 13.868], [8.025, 8.137, 10.53], [7.493, 9.632, 12.548], [8.18, 1.117, 6.414], [0.695, 7.567, 6.042], [9.844, 1.242, 8.424], [0.072, 10.287, 6.22], [0.232, 5.026, 5.572], [2.167, 0.117, 10.23], [2.716, 5.594, 5.985], [6.854, 4.629, 6.267], [5.634, 1.477, 6.634], [7.288, 1.22, 8.825], [8.469, 1.632, 13.2], [9.772, 1.103, 6.772], [6.756, 3.069, 16.447], [5.046, 8.304, 7.213], [3.22, 8.6, 8.943], [7.14, 5.722, 11.242], [7.675, 6.687, 10.017], [6.85, 6.189, 6.777], [1.811, 9.114, 9.614], [0.929, 5.877, 8.0], [10.278, 2.436, 5.974], [2.939, 0.644, 11.547], [7.044, 1.832, 7.329], [8.274, 2.98, 15.971], [3.133, 3.08, 22.535], [5.556, 1.372, 19.005], [1.884, 6.572, 24.121], [5.988, 4.827, 24.545], [6.404, 6.69, 15.855], [2.93, 10.238, 20.379], [0.738, 4.823, 24.548], [1.885, 3.075, 24.121], [1.046, 9.346, 13.697], [8.383, 3.074, 22.535], [9.318, 1.31, 20.814], [9.482, 0.942, 17.432], [9.796, 8.322, 23.017], [7.135, 3.075, 24.122], [4.618, 6.409, 19.038], [3.102, 2.999, 20.436], [0.74, 8.323, 24.542], [4.547, 8.327, 23.017], [5.662, 10.076, 22.732], [4.457, 3.213, 18.864], [3.087, 6.397, 20.421], [4.479, 1.369, 20.881], [0.74, 1.325, 24.544], [8.382, 6.578, 22.535], [9.282, 9.198, 18.65], [9.553, 6.441, 18.432], [5.585, 8.323, 19.197], [3.181, 4.828, 24.493], [8.444, 6.659, 20.284], [0.41, 6.571, 22.732], [1.955, 1.467, 20.209], [4.082, 8.264, 20.782], [7.034, 6.682, 18.595], [8.574, 9.915, 20.409], [9.628, 8.228, 20.951], [0.413, 3.075, 22.731], [3.131, 10.074, 22.534], [3.774, 5.29, 15.567], [9.797, 4.823, 23.018], [6.112, 8.967, 17.252], [9.643, 4.953, 20.847], [10.129, 2.586, 16.659], [9.534, 3.58, 18.558], [8.432, 1.328, 24.493], [1.884, 10.073, 24.118], [8.046, 10.144, 17.183], [1.234, 3.625, 17.327], [6.794, 2.763, 19.774], [9.798, 1.325, 23.017], [5.989, 1.325, 24.547], [7.133, 6.576, 24.12], [8.646, 3.188, 20.33], [3.182, 8.325, 24.492], [0.556, 8.27, 18.125], [3.181, 1.327, 24.486], [6.322, 1.649, 17.142], [8.429, 4.826, 24.49], [4.547, 4.826, 23.018], [1.53, 6.85, 19.332], [8.432, 8.326, 24.493], [8.381, 10.076, 22.536], [0.64, 5.008, 18.543], [5.661, 3.075, 22.733], [3.132, 6.575, 22.535], [5.99, 8.328, 24.544], [5.724, 3.498, 15.285], [0.408, 10.074, 22.732], [4.405, 4.773, 20.904], [4.549, 1.325, 23.016], [7.135, 10.075, 24.122], [5.661, 6.577, 22.73], [5.798, 4.756, 19.236], [3.328, 0.045, 14.967], [1.87, 1.188, 12.68], [5.204, 8.782, 14.354], [1.592, 10.147, 15.112], [8.054, 6.52, 16.793], [7.878, 10.395, 15.272], [1.162, 9.306, 16.561], [7.099, 0.023, 19.136], [1.271, 6.435, 16.875], [7.062, 8.332, 20.531], [7.122, 5.038, 20.514], [10.497, 6.189, 13.593], [1.019, 7.594, 12.721], [1.931, 4.572, 20.082], [6.639, 4.33, 17.554], [1.678, 2.646, 13.827], [7.358, 0.388, 13.724], [0.227, 3.715, 14.783], [9.775, 8.314, 12.318], [2.63, 6.635, 15.77], [5.321, 8.077, 15.931], [8.696, 8.15, 16.49], [3.745, 7.76, 16.616], [4.426, 10.107, 18.989], [0.948, 1.348, 15.25]]}, "structure_after_r2SCAN": {"cell_angstrom": [10.5, 10.5, 30.0], "elements": "Si O Si O Si O Si Si O O O Si O Si O O O Si O O O O Si O Si O O O O Si O O O O O O Si Si Si Si Si O O O O O Si O O O O O O O O O Si O O O Si Si O O O Si O Si O O Si Si O O Hf Hf O O Hf O Hf O O O O Hf Hf O Hf O Hf O O Hf O O O O O Hf O Hf O O O O Hf O O O O Hf O O Hf O O Hf Hf O O Hf O Hf Hf O Hf O O O Hf O O O Hf O O O O O O Hf Hf O Nb O O O Ge Nb O O O O O O O Nb O O Nb Ge O O Ge Ge O O O O", "tags": "01010000111111011111110110011001001011101000011110000010000101001101001012122112212112211222111221112121111122121111221112221212122122122212122211111111111111111111111111", "positions_angstrom": [[3.743, 9.258, 7.55], [5.012, 4.414, 10.695], [0.996, 9.025, 6.709], [9.134, 4.136, 12.843], [5.669, 6.847, 7.716], [3.729, 0.395, 7.764], [1.188, 6.043, 6.389], [9.689, 3.949, 6.158], [3.632, 3.193, 14.018], [3.971, 10.079, 12.267], [6.834, 3.289, 12.09], [8.751, 1.216, 9.621], [2.512, 7.119, 14.049], [1.627, 4.722, 10.99], [6.398, 7.084, 9.141], [5.802, 0.821, 13.771], [1.448, 3.716, 12.284], [6.122, 4.709, 11.805], [0.2, 4.683, 10.241], [9.147, 10.466, 10.571], [5.364, 5.124, 13.195], [9.161, 5.358, 15.394], [3.985, 4.706, 6.511], [1.924, 9.273, 19.272], [9.945, 4.851, 14.029], [5.349, 4.508, 5.585], [6.988, 3.467, 7.418], [8.853, 2.525, 10.606], [3.908, 1.982, 11.18], [10.188, 5.199, 8.823], [9.614, 4.097, 7.785], [1.37, 8.38, 10.891], [8.946, 6.193, 9.108], [3.477, 3.138, 6.749], [2.019, 6.126, 11.602], [4.702, 2.614, 8.831], [4.785, 4.301, 14.467], [8.741, 9.18, 11.49], [4.067, 3.236, 10.16], [4.295, 1.884, 7.446], [8.391, 2.891, 12.12], [2.595, 9.152, 6.401], [4.532, 5.652, 7.761], [8.241, 4.316, 5.452], [0.747, 9.041, 8.319], [2.634, 3.959, 9.969], [4.656, 10.168, 13.748], [8.146, 8.151, 10.457], [7.487, 9.633, 12.412], [8.18, 1.117, 6.414], [0.695, 7.567, 6.042], [9.844, 1.242, 8.424], [0.072, 10.287, 6.22], [0.232, 5.026, 5.572], [2.228, 0.145, 10.182], [2.716, 5.594, 5.985], [6.854, 4.629, 6.267], [5.634, 1.477, 6.634], [7.288, 1.22, 8.825], [8.585, 1.614, 13.082], [9.772, 1.103, 6.772], [7.066, 3.008, 16.23], [5.046, 8.304, 7.213], [3.22, 8.6, 8.943], [7.21, 5.764, 11.236], [7.698, 6.716, 9.994], [6.85, 6.189, 6.777], [1.82, 9.15, 9.584], [0.929, 5.877, 8.0], [10.278, 2.436, 5.974], [3.028, 0.659, 11.48], [7.044, 1.832, 7.329], [8.568, 2.89, 15.736], [3.603, 2.993, 22.308], [5.944, 1.286, 18.778], [2.354, 6.485, 23.894], [6.457, 4.74, 24.318], [6.683, 6.662, 15.671], [3.34, 10.157, 20.164], [1.208, 4.736, 24.321], [2.355, 2.988, 23.894], [1.292, 9.313, 13.626], [8.852, 2.987, 22.309], [9.733, 1.236, 20.593], [9.752, 0.907, 17.27], [10.266, 8.235, 22.79], [7.604, 2.988, 23.895], [5.004, 6.318, 18.81], [3.533, 2.917, 20.209], [1.21, 8.236, 24.315], [5.017, 8.24, 22.79], [6.132, 9.989, 22.505], [4.862, 3.146, 18.641], [3.499, 6.307, 20.202], [4.917, 1.298, 20.67], [1.21, 1.238, 24.317], [8.851, 6.491, 22.308], [9.652, 9.123, 18.436], [9.9, 6.394, 18.256], [5.994, 8.263, 19.019], [3.651, 4.741, 24.266], [8.851, 6.587, 20.084], [0.88, 6.484, 22.505], [2.39, 1.39, 19.986], [4.528, 8.175, 20.574], [7.388, 6.605, 18.437], [8.99, 9.843, 20.177], [10.06, 8.152, 20.724], [0.882, 2.988, 22.504], [3.601, 9.987, 22.307], [4.012, 5.218, 15.542], [10.267, 4.736, 22.791], [6.442, 8.894, 17.058], [10.1, 4.866, 20.612], [10.412, 2.558, 16.518], [9.825, 3.553, 18.35], [8.902, 1.241, 24.266], [2.353, 9.986, 23.892], [8.39, 10.058, 16.97], [1.552, 3.562, 17.198], [7.189, 2.665, 19.559], [10.267, 1.238, 22.791], [6.459, 1.238, 24.32], [7.603, 6.489, 23.893], [9.024, 3.108, 20.122], [3.652, 8.238, 24.265], [0.917, 8.174, 17.986], [3.651, 1.24, 24.26], [6.641, 1.586, 16.922], [8.898, 4.739, 24.263], [5.017, 4.739, 22.791], [1.894, 6.771, 19.223], [8.902, 8.238, 24.266], [8.851, 9.989, 22.309], [0.982, 4.941, 18.419], [6.131, 2.988, 22.506], [3.602, 6.488, 22.308], [6.46, 8.241, 24.317], [5.987, 3.464, 15.132], [0.878, 9.987, 22.505], [4.856, 4.686, 20.693], [5.019, 1.238, 22.789], [7.605, 9.988, 23.896], [6.13, 6.49, 22.503], [6.197, 4.682, 19.032], [3.545, 0.037, 14.88], [1.948, 1.152, 12.622], [5.397, 8.769, 14.184], [1.826, 10.15, 15.022], [8.332, 6.5, 16.612], [8.119, 10.312, 15.086], [1.433, 9.276, 16.452], [7.457, -0.089, 18.943], [1.58, 6.388, 16.777], [7.483, 8.255, 20.35], [7.564, 4.928, 20.303], [10.602, 6.177, 13.467], [1.099, 7.62, 12.654], [2.375, 4.492, 19.884], [6.999, 4.264, 17.347], [1.892, 2.652, 13.715], [7.489, 0.371, 13.604], [0.467, 3.714, 14.668], [9.824, 8.395, 12.379], [2.899, 6.591, 15.628], [5.591, 8.044, 15.742], [9.027, 8.095, 16.265], [4.021, 7.736, 16.44], [4.806, 10.032, 18.776], [1.183, 1.342, 15.164]]}, "run_times": ["melt and quench of 2 cells with the learned potential PET-MAD, 64 runs (170 atoms): 2,487 to 5,472 s each on 4 vCPUs (AMD EPYC, Intel Xeon).", "r²SCAN relaxation, 128 runs (170 atoms): 121 to 1,749 s each on 16 vCPUs (AMD EPYC, Intel Xeon).", "HSE06 single point, 4 runs (170 atoms): 461 to 986 s each on 16 vCPUs (AMD EPYC, Intel Xeon)."]}